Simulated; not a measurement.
{"reaction": "SnI4 → SnI3 + I", "what": "Loss of I from tin tetraiodide as a radical, in the gas", "about": "Each species is calculated as one uncharged molecule in vacuum, in its lowest form found, whatever its form in a real solid, liquid or vapour. Molecules are chosen to fill series, and some have never been made.", "series": ["Loss of I from MI4 as a radical, in the gas", "Loss of X from SnX4 as a radical, in the gas", "Loss of I from SnIZ3 as a radical, in the gas", "Loss of I from SnIₙH₄₋ₙ as a radical, in the gas", "Loss of I from SnIₙ as a radical, in the gas"], "method": {"program": "The DFT code, in Gaussian basis sets, with all electrons and scalar relativity (X2C).", "structures": "Shapes, conformers and spins were searched with the learned potential OrbMol-v2. The lowest few of each spin were then relaxed in PBE0-D3(BJ), which also gave the harmonic vibrations. That used x2c-TZVPPall on C and H, and the energies' basis on other atoms.", "energies": "Single points on those structures, each with a search for lower electronic states, in x2c-TZVPPall (quadruple zeta from K on) with added diffuse functions, and with no counterpoise correction. Open shells are unrestricted, and so is a singlet where that lowers it. Each species has the spin that is lowest in ωB97M-V, which is the main method. ωB97M(2) is a double hybrid.", "CCSD(T)": "On restricted Hartree–Fock orbitals, in x2c-TZVPPall, plus MP2's change on going to x2c-QZVPPall with added diffuse functions. Hf to Hg instead have cc-pwCVTZ-PP and cc-pwCVQZ-PP, with core potentials. The valence is correlated, with any shells just under it, and the rest is frozen. It isn't extrapolated to a complete basis.", "thermal_terms": "An ideal gas at 1 bar, of rigid rotors with PBE0-D3(BJ)'s unscaled harmonic vibrations. The entropy of modes under about 100 cm⁻¹ is damped by Grimme's formula. Only one conformer counts, so entropies and free energies of floppy molecules are rough. All the methods share these terms, and the spin–orbit shift.", "charges_and_bond_orders": "Intrinsic charges and spin populations come from the DFT code's own form of intrinsic atomic orbitals, and bond orders are Wiberg–Mayer indices in similar orbitals.", "spin_orbit_coupling": "Its shift is that of self-consistent two-component PBE0, in a triple-zeta basis with spin–orbit core potentials on heavy atoms. A light degenerate radical has its first-order lowering instead, and a free F, Cl or Br atom has its hydride's shift plus that lowering (an atom's from the DFT code's built-in PBE atom)."}, "check_against_measurements": "On 36 measured main-group bond enthalpies (nearly all to H, halogens or alkyls, and none of them to Ga or In), ωB97M-V is off by a mean of 10 kJ/mol (3.1%), and passes the marks that were set beforehand. Its changes between like molecules are 18% off, and 40 of the 40 clear ones have the right sign. The other methods' mean errors are PBE0-D3(BJ) 4.7% on 39, r²SCAN-D4 5.4% on 39, ωB97M(2) 3.3%, CCSD(T) 3.3% on 38. Cases that the two ωB97M functionals were probably fitted to don't count for those.", "check_of_the_search": "Of 139 random reactions that were searched again, with 2.5 times the effort and other random starts, 0 of 263 species and 2 of 32 saddles came out over 4 kJ/mol lower. The largest fall in a barrier was 41 kJ/mol (13%). The reaction enthalpies moved by a mean of 0.1 kJ/mol (0.04%). That leaves out 1 whose repeat hadn't ended.", "products_less_reactants": {"enthalpy_at_298_K_kJ_per_mol": {"ωB97M-V": 210.1, "PBE0-D3(BJ)": 215.6, "r²SCAN-D4": 205.4, "ωB97M(2)": 227.6, "CCSD(T)": 221.4}, "agreement": "The 5 values agree on its sign. They span 22 kJ/mol, or 11% of ωB97M-V's.", "its_parts_kJ_per_mol": {"ωB97M-V electronic energy": 243.7, "spin–orbit shift": -32.1, "PBE0-D3(BJ) zero-point energy": -2.2, "heating to 298 K": 0.6}, "PBE0-D3(BJ)_entropy_at_298_K_J_per_mol_K": 153, "ωB97M-V_Gibbs_energy_at_1_bar_kJ_per_mol": {"298 K": 164, "500 K": 132, "700 K": 99}, "D3(BJ)_dispersion's_part_of_PBE0's_value_kJ_per_mol": 12.1}, "the_broken_bond_in_PBE0-D3(BJ)": {"ligand": "I", "distances_Å": {"Sn–I": 2.667}, "bond_order": 0.92, "relaxed_force_constant_N_per_m": 156, "ligand's_intrinsic_charge_e": -0.16, "ligand's_Bader_charge_e": -0.33, "electronic_energy_to_part_the_unrelaxed_fragments_kJ_per_mol": 250, "their_relaxation_afterwards_kJ_per_mol": {"the rest": -2, "the ligand": 0}}, "ceilings_on_the_rate": {"method": "A rough ceiling, as no path was searched: the equilibrium constant, times the rate at which the two products would rejoin if every collision of hard spheres 5 Å across did so, and at most kT/h. A barrier to rejoining, a change of spin or the need to line up makes the real rate lower, perhaps by powers of ten. It's the forward rate alone, in the high-pressure limit, so a small molecule at a reactor's pressure can be far slower, and a surface far faster. The rates aren't checked against measurements, and an error of 10 kJ/mol changes one 8-fold at 300 °C. The methods share their entropies, whose error can be tenfold too, and isn't in the spread.", "200 °C": {"log10_of_the_rate_per_s": {"ωB97M-V": -5.4, "PBE0-D3(BJ)": -6.0, "r²SCAN-D4": -4.9, "ωB97M(2)": -7.4, "CCSD(T)": -6.7}, "spread_across_methods_in_powers_of_ten": 2.4, "in_ωB97M-V": {"set_by": "the products' parting", "ΔH_kJ_per_mol": 209, "log10_of_the_prefactor_of_exp(−ΔH/RT)_per_s": 17.7}}, "300 °C": {"log10_of_the_rate_per_s": {"ωB97M-V": -1.4, "PBE0-D3(BJ)": -1.9, "r²SCAN-D4": -1.0, "ωB97M(2)": -3.0, "CCSD(T)": -2.4}, "spread_across_methods_in_powers_of_ten": 2.0, "in_ωB97M-V": {"set_by": "the products' parting", "ΔH_kJ_per_mol": 209, "log10_of_the_prefactor_of_exp(−ΔH/RT)_per_s": 17.7}}, "400 °C": {"log10_of_the_rate_per_s": {"ωB97M-V": 1.5, "PBE0-D3(BJ)": 1.1, "r²SCAN-D4": 1.8, "ωB97M(2)": 0.1, "CCSD(T)": 0.6}, "spread_across_methods_in_powers_of_ten": 1.7, "in_ωB97M-V": {"set_by": "the products' parting", "ΔH_kJ_per_mol": 209, "log10_of_the_prefactor_of_exp(−ΔH/RT)_per_s": 17.7}}}, "species": [{"species": "SnI4", "name": "tin tetraiodide", "formula": "I4Sn", "spin": "singlet", "starts_relaxed": {"by the learned potential": 16, "by DFT, until clearly higher": 3}, "in_PBE0-D3(BJ)": {"bonds_to_the_centre": [{"ligand": "I", "count": 4, "distances_Å": {"Sn–I": 2.666}, "bond_order": 0.92, "relaxed_force_constant_N_per_m": 157, "ligand's_intrinsic_charge_e": -0.16}], "angles_degrees": {"I–Sn–I": [109]}, "centre's_charge_e": {"intrinsic": 0.63, "Bader": 1.32}, "dipole_moment_D": 0.01, "highest_filled_level_eV": -7.94, "orbital_gap_eV": 4.33, "zero_point_energy_kJ_per_mol": 6.5, "entropy_at_298_K_J_per_mol_K": 424, "strongest_harmonic_infrared_bands_[cm⁻¹,km/mol]": [[222, 94]], "atoms_Å": "Sn 0.000 0.000 0.000; I -1.804 -1.247 -1.515; I 2.369 -0.040 -1.224; I -0.758 2.528 0.386; I 0.193 -1.238 2.354"}}, {"species": "SnI3", "name": "tin triiodide", "formula": "I3Sn", "spin": "doublet", "⟨S²⟩_in_ωB97M-V": 0.76, "starts_relaxed": {"by the learned potential": 16, "by DFT, until clearly higher": 3}, "in_PBE0-D3(BJ)": {"bonds_to_the_centre": [{"ligand": "I", "count": 3, "distances_Å": {"Sn–I": 2.709}, "bond_order": 0.98, "relaxed_force_constant_N_per_m": 131, "ligand's_intrinsic_charge_e": -0.17}], "angles_degrees": {"I–Sn–I": [109]}, "centre's_charge_e": {"intrinsic": 0.5, "Bader": 1.05}, "centre's_intrinsic_spin_population": 0.46, "dipole_moment_D": 1.11, "highest_filled_level_eV": -6.89, "orbital_gap_eV": 2.1, "zero_point_energy_kJ_per_mol": 4.3, "entropy_at_298_K_J_per_mol_K": 397, "strongest_harmonic_infrared_bands_[cm⁻¹,km/mol]": [[164, 2], [205, 64]], "atoms_Å": "Sn 0.000 0.000 0.000; I 1.987 -1.442 -1.144; I 0.804 2.576 0.225; I -0.490 -0.985 2.475"}}, {"species": "I", "name": "iodine atom", "formula": "I", "smiles": "[I]", "spin": "doublet", "⟨S²⟩_in_ωB97M-V": 0.753}], "run_times": ["search over shapes, conformers and spins, with the learned potential OrbMol-v2, 2 runs (4 to 5 atoms): 11 to 14 s each on 4 vCPUs (AMD EPYC).", "PBE0-D3(BJ) relaxations and vibrations, in the DFT code (5 atoms): 658 s on 8 vCPUs (AMD EPYC).", "single points in four functionals, with PBE0's charges and bond orders, in the DFT code (5 atoms): 142 s on 8 vCPUs (AMD EPYC).", "PBE0-D3(BJ) relaxations and vibrations, in the DFT code, 2 runs (1 to 4 atoms): 6 to 1,297 s each on 4 vCPUs (AMD EPYC).", "single points in four functionals, with PBE0's charges and bond orders, in the DFT code, 2 runs (1 to 4 atoms): 7 to 166 s each on 4 vCPUs (AMD EPYC).", "PBE0 single points without and with spin–orbit coupling, in the DFT code, 3 runs (1 to 5 atoms): 4 to 72 s each on 4 vCPUs (AMD EPYC).", "CCSD(T) in a triple-zeta basis, and MP2 in a quadruple-zeta one, in the DFT code, 2 runs (4 to 5 atoms): 102 to 278 s each on 16 vCPUs (AMD EPYC).", "CCSD(T) in a triple-zeta basis, and MP2 in a quadruple-zeta one, in the DFT code (1 atoms): 5 s on 4 vCPUs (AMD EPYC).", "PBE0-D3(BJ) single points of the two unrelaxed fragments, in the DFT code (4 atoms): 36 s on 4 vCPUs (AMD EPYC)."]}